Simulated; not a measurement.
{"formula": "CuGaF6", "space_group": "C2/m", "property": "one free layer's structure and bands, and the energy to peel it off the crystal", "method": {"name": "r²SCAN+rVV10, with HSE06 for the gap that is marked so", "program": "dft", "known_error": "Layers with moments or a Hubbard U are all but untested against measurement, and in our tests of r²SCAN+rVV10 on others its exfoliation energies lay within the wide scatter of measurements for three crystals and 35% under the one measurement for a fourth, the gaps of 11 monolayers were on average a fifth narrower than tunnelling spectra give on a substrate (which itself narrows them), and the ionisation energies of three dichalcogenides were within 0.15 eV of the usual values on a substrate, so that with the narrow gaps their affinities came out 0.4 to 0.6 eV too large, while wide-gap BN's ionisation energy was 1.5 eV too small. Those tests were all without HSE06."}, "notes": ["The gap is called direct or indirect in the zone of the layer's magnetic cell.", "Here k is in the reciprocal vectors of the layer's cell.", "The layer's values leave out spin–orbit coupling.", "The free layer keeps the order of spins that it has within the crystal, and no other was tried.", "The shortest contact between the crystal's layers is F–F.", "The layer was relaxed with about 14 Å of vacuum between its images, keeping its symmetry, and wasn't tested for distortions or unstable vibrations. Its cell is converged to about 0.3% by its stress, with any steps made between relaxations in fixed cells.", "The space group and the ground state are the bulk crystal's, as are the sizes of the errors in the later notes, though their warnings about the method hold for the layer too.", "The remaining notes are on the crystal's structure and ground state.", "Without a U, the gap in r²SCAN+rVV10 of a compound with moments on an open d shell can be several times too narrow.", "r²SCAN+rVV10 can choose the wrong magnetic order, or give one to a crystal that really has none."], "caution": "Some of these results are doubtful; see the notes after them.", "values": {"exfoliation_energy_meV_per_Å2": 18.1, "exfoliation_energy_meV_per_atom": 49, "layer_band_gap_eV": 2.13, "layer_gap_is_direct": null, "layer_least_direct_gap_eV": 2.15, "layer_least_direct_gap_at": "k = (0.5, 0)", "layer_band_gap_hse06_eV": 4.03, "layer_ionisation_energy_eV": 10.42, "layer_electron_affinity_eV": 8.29, "layer_magnetic_order": "antiferromagnetic", "layer_thickness_between_outermost_nuclei_Å": 2.46, "layer_strain_when_freed_percent": {"least": -0.5, "greatest": 0.1}, "layer_spacing_in_the_crystal_Å": 4.13, "shortest_contact_between_layers_Å": 2.89}, "structure": {"free_layer": {"layer_group_in_its_standard_setting": "cmmm", "cell": {"a": 4.736, "b": 9.474, "gamma": 104.77}, "columns": ["element", "x", "y", "height_Å", "moment_within_its_sphere_μB"], "atoms": [["Cu", 0.0, 0.0, 0.0, 1.22], ["Cu", 0.0, 0.5, 0.0, -1.22], ["Ga", 0.5, 0.25, 0.0, 0.0], ["Ga", 0.5, 0.75, 0.0, 0.0], ["F", 0.2502, 0.1252, -1.232, 0.13], ["F", 0.2502, 0.6252, -1.232, -0.13], ["F", 0.7498, 0.3748, -1.232, -0.13], ["F", 0.7498, 0.8748, -1.232, 0.13], ["F", 0.2495, 0.3757, 0.0, -0.09], ["F", 0.2495, 0.8757, 0.0, 0.09], ["F", 0.7505, 0.1243, 0.0, 0.09], ["F", 0.7505, 0.6243, 0.0, -0.09], ["F", 0.2502, 0.1252, 1.232, 0.13], ["F", 0.2502, 0.6252, 1.232, -0.13], ["F", 0.7498, 0.3748, 1.232, -0.13], ["F", 0.7498, 0.8748, 1.232, 0.13]], "relaxed_in": "r²SCAN+rVV10"}, "bulk_crystal": {"cell": {"a": 4.741, "b": 8.267, "c": 4.741, "beta": 104.4}, "sites": [["Cu", "2a", 0, 0, 0], ["Ga", "2d", 0, 0.5, 0.5], ["F", "4i", 0.2506, 0, 0.7522], ["F", "8j", 0.251, 0.3515, 0.7488]], "relaxed_in": "r²SCAN+rVV10", "starting_structure": "a calculated one from the Alexandria database"}}, "ground_state": {"method": "r²SCAN+rVV10", "program": "dft", "energy_above_hull_meV_per_atom": 76, "magnetic_order": "antiferromagnetic"}, "notes_on_the_results": {"notes": ["The layer's gap comes out indirect, with its valence top at k = (0, 0.5) and its conduction bottom at k = (0.5, 0), but by under 0.1 eV, too little for the method to settle.", "In HSE06, by the DFT code, at the same positions and without spin–orbit coupling, the layer's gap is 4.03 eV. The crystal's gap in HSE06 is 3.90 eV.", "The cell given is the layer's magnetic one, with 2 times the area of its chemical cell."]}, "run_times": {"this_property": ["r²SCAN+rVV10 single point, 7 runs (16 atoms, spin-polarised): from 6 s to 10 s (both of those: 105 k-points) on 16 vCPUs (AMD EPYC), summing to 60 s.", "r²SCAN+rVV10 relaxation in a fixed cell, 5 runs (16 atoms, 15 k-points, spin-polarised, cell with vacuum): from 8 s to 14 s (both of those: 4 steps) on 16 vCPUs (AMD EPYC), summing to 57 s.", "r²SCAN+rVV10 single point with band energies, 2 runs (16 atoms, 15 k-points, spin-polarised, cell with vacuum): 20 s (bands at 45 k-points) and 26 s (bands at 60 k-points) on 16 vCPUs (AMD EPYC).", "HSE06 single point with band energies (16 atoms, 10 k-points, bands at 3 k-points, spin-polarised, cell with vacuum): 24 s on 32 vCPUs (AMD EPYC).", "HSE06 single point with band energies (16 atoms, 45 k-points, bands at 4 k-points, spin-polarised): 28 s on 16 vCPUs (AMD EPYC).", "Together these used 64 vCPU-minutes."]}}